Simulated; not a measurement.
{"material": "amorphous Al₂Ge₂O₇ on 4H-SiC", "family": "amorphous insulators on GaN and silicon carbide", "design": {"channel": "4H-SiC", "host": "Ge", "guest": "Al", "share": 0.5, "nitrogen": 0}, "what": "one periodic stack of amorphous Al₂Ge₂O₇ and 4H-SiC(0001), with two interfaces", "formula": "Al20C120Ge20H24O82Si120", "method": "Quenched from the melt with the learned potential PET-MAD, and partly relaxed in r²SCAN with the channel's inner planes held. The barriers use this stack's line-up, HSE06 edges for the channel, and dielectric-dependent PBE0 edges for the vibrating glass. The channel is two mirrored halves, whose backs are capped with hydrogen and face each other across a gap.", "check_against_measurements": {"summary": "Barriers for holes were compared with 18 photoemission values from three groups, mostly of simple oxides on GaN. A change of insulator within one group's values was 0.63 eV off, against 1.03 eV for predicting no change, but among the metal oxides alone it was hardly better than predicting no change. Barriers for electrons failed the same check (1.6 eV off, no better than no change), and oxynitrides, the interface's own dipole and the other properties are unchecked.", "properties": {"barrier for holes": {"bar": "missed, with an error in a change of 0.63 eV, where 0.5 was allowed and predicting no change gives 1.03", "least_change_taken_as_resolved": "0.65 eV"}}, "failed": {"barrier for electrons": "an error in a change of 1.63 eV, against a bar of 0.50 and 1.60 for predicting no change"}}, "known_limit": "Against 12 measured cases on GaN and SiC, ten of this method's conduction edges were within about 0.8 eV, as often high as low. MgO's was about 3 eV too low, and that of an oxide of Al and Ti 1.5 eV too high. So a change in the barrier for electrons between insulators was no better than predicting none.", "caveats": ["By our own rule, a cell is partly crystallised if its cations' strongest Bragg peak is over half a perfect crystal's. Glassy ones have 0.15 to 0.4 of it, and some lie between.", "The hybrid's gaps of these glasses can miss those of real films by about 2 eV either way. Silica's is 9.9 eV against a measured 8.9 (Afanas'ev and Stesmans, 2000), and MgO's barriers on GaN are 2.3 eV for holes and 0.1 for electrons, against a measured 1.2 and 2.8 (Supardan and colleagues, 2019)."], "against_photoemission": "This very pair wasn't compared. In the check's Al₂O₃ on 4H-SiC, the insulator's conduction edge over the channel's valence edge is 0.82 eV below one group's measured value, and the barrier for holes is 0.71 eV above one group's measured value. In the check's Al₂Hf₂O₇ on 4H-SiC, the insulator's conduction edge over the channel's valence edge is 0.24 eV below one group's measured value, and the barrier for holes is 1.01 eV above one group's measured value. This design may miss by another amount.", "quench_ps": 13.8, "partly_crystallised": false, "strongest_bragg_peak_of_the_cations": 0.332, "barriers_ev": {"electrons": null, "holes": null}, "r2scan_gap_at_one_k_point_ev": 0.024, "largest_force_left_ev_angstrom": 0.135, "structure_from_learned_potential": {"lattice_angstrom": [[9.228, 5.328, 0.0], [-9.228, 5.328, 0.0], [0.0, 0.0, 46.743]], "sites_fractional": [["Si", 0.0016, 0.504, 0.585], ["Si", 0.1675, 0.8368, 0.5843], ["Si", 0.0002, 0.0019, 0.5867], ["Si", 0.1654, 0.3368, 0.5853], ["Si", 0.3323, 0.6758, 0.5876], ["Si", 0.3292, 0.1665, 0.5859], ["Si", 0.4987, 0.5048, 0.5864], ["Si", 0.6662, 0.8378, 0.5863], ["Si", 0.502, 0.009, 0.5884], ["Si", 0.6652, 0.3343, 0.5878], ["Si", 0.8289, 0.6693, 0.587], ["Si", 0.8391, 0.1786, 0.5869], ["C", 0.1657, 0.6706, 0.5719], ["C", 0.3348, 0.0032, 0.5724], ["C", 0.165, 0.1687, 0.5724], ["C", 0.333, 0.5061, 0.5735], ["C", 0.5007, 0.8408, 0.5739], ["C", 0.4982, 0.3352, 0.574], ["C", 0.6655, 0.6703, 0.5721], ["C", 0.835, 0.0061, 0.5742], ["C", 0.6681, 0.1708, 0.5734], ["C", 0.8315, 0.5023, 0.5741], ["C", 0.998, 0.8345, 0.5728], ["C", 0.0016, 0.3392, 0.5713], ["Si", 0.1666, 0.6671, 0.532], ["Si", 0.3342, 0.0006, 0.5323], ["Si", 0.1662, 0.1667, 0.5323], ["Si", 0.3335, 0.5015, 0.5328], ["Si", 0.5, 0.8349, 0.5331], ["Si", 0.4997, 0.3335, 0.533], ["Si", 0.6664, 0.6672, 0.5323], ["Si", 0.8337, 0.0012, 0.5331], ["Si", 0.6667, 0.1671, 0.533], ["Si", 0.8326, 0.5002, 0.5329], ["Si", 0.9991, 0.8332, 0.5324], ["Si", 0.0, 0.3341, 0.5319], ["C", 0.1667, 0.5, 0.5191], ["C", 0.3333, 0.8333, 0.5191], ["C", 0.1667, 1.0, 0.5191], ["C", 0.3333, 0.3333, 0.5191], ["C", 0.5, 0.6667, 0.5191], ["C", 0.5, 0.1667, 0.5191], ["C", 0.6667, 0.5, 0.5191], ["C", 0.8333, 0.8333, 0.5191], ["C", 0.6667, 1.0, 0.5191], ["C", 0.8333, 0.3333, 0.5191], ["C", 0.0, 0.6667, 0.5191], ["C", 0.0, 0.1667, 0.5191], ["Si", 0.1667, 0.5, 0.4785], ["Si", 0.3333, 0.8333, 0.4785], ["Si", 0.1667, 1.0, 0.4785], ["Si", 0.3333, 0.3333, 0.4785], ["Si", 0.5, 0.6667, 0.4785], ["Si", 0.5, 0.1667, 0.4785], ["Si", 0.6667, 0.5, 0.4785], ["Si", 0.8333, 0.8333, 0.4785], ["Si", 0.6667, 1.0, 0.4785], ["Si", 0.8333, 0.3333, 0.4785], ["Si", 0.0, 0.6667, 0.4785], ["Si", 0.0, 0.1667, 0.4785], ["C", 0.1667, 0.6667, 0.465], ["C", 0.3333, 0.0, 0.465], ["C", 0.1667, 0.1667, 0.465], ["C", 0.3333, 0.5, 0.465], ["C", 0.5, 0.8333, 0.465], ["C", 0.5, 0.3333, 0.465], ["C", 0.6667, 0.6667, 0.465], ["C", 0.8333, 0.0, 0.465], ["C", 0.6667, 0.1667, 0.465], ["C", 0.8333, 0.5, 0.465], ["C", 0.0, 0.8333, 0.465], ["C", 0.0, 0.3333, 0.465], ["Si", 0.1667, 0.6667, 0.4247], ["Si", 0.3333, 0.0, 0.4247], ["Si", 0.1667, 0.1667, 0.4247], ["Si", 0.3333, 0.5, 0.4247], ["Si", 0.5, 0.8333, 0.4247], ["Si", 0.5, 0.3333, 0.4247], ["Si", 0.6667, 0.6667, 0.4247], ["Si", 0.8333, 0.0, 0.4247], ["Si", 0.6667, 0.1667, 0.4247], ["Si", 0.8333, 0.5, 0.4247], ["Si", 0.0, 0.8333, 0.4247], ["Si", 0.0, 0.3333, 0.4247], ["C", 1.0, 0.5, 0.4113], ["C", 0.1667, 0.8333, 0.4113], ["C", 0.0, 0.0, 0.4113], ["C", 0.1667, 0.3333, 0.4113], ["C", 0.3333, 0.6667, 0.4113], ["C", 0.3333, 0.1667, 0.4113], ["C", 0.5, 0.5, 0.4113], ["C", 0.6667, 0.8333, 0.4113], ["C", 0.5, 1.0, 0.4113], ["C", 0.6667, 0.3333, 0.4113], ["C", 0.8333, 0.6667, 0.4113], ["C", 0.8333, 0.1667, 0.4113], ["Si", 1.0, 0.5, 0.3708], ["Si", 0.1667, 0.8333, 0.3708], ["Si", 0.0, 0.0, 0.3708], ["Si", 0.1667, 0.3333, 0.3708], ["Si", 0.3333, 0.6667, 0.3708], ["Si", 0.3333, 0.1667, 0.3708], ["Si", 0.5, 0.5, 0.3708], ["Si", 0.6667, 0.8333, 0.3708], ["Si", 0.5, 1.0, 0.3708], ["Si", 0.6667, 0.3333, 0.3708], ["Si", 0.8333, 0.6667, 0.3708], ["Si", 0.8333, 0.1667, 0.3708], ["C", 0.1667, 0.6667, 0.3573], ["C", 0.3333, 0.0, 0.3573], ["C", 0.1667, 0.1667, 0.3573], ["C", 0.3333, 0.5, 0.3573], ["C", 0.5, 0.8333, 0.3573], ["C", 0.5, 0.3333, 0.3573], ["C", 0.6667, 0.6667, 0.3573], ["C", 0.8333, 0.0, 0.3573], ["C", 0.6667, 0.1667, 0.3573], ["C", 0.8333, 0.5, 0.3573], ["C", 0.0, 0.8333, 0.3573], ["C", 0.0, 0.3333, 0.3573], ["H", 0.1667, 0.6667, 0.3344], ["H", 0.3333, 0.0, 0.3344], ["H", 0.1667, 0.1667, 0.3344], ["H", 0.3333, 0.5, 0.3344], ["H", 0.5, 0.8333, 0.3344], ["H", 0.5, 0.3333, 0.3344], ["H", 0.6667, 0.6667, 0.3344], ["H", 0.8333, 0.0, 0.3344], ["H", 0.6667, 0.1667, 0.3344], ["H", 0.8333, 0.5, 0.3344], ["H", 0.0, 0.8333, 0.3344], ["H", 0.0, 0.3333, 0.3344], ["Si", 0.9946, 0.5037, 0.9981], ["Si", 0.169, 0.8387, 0.0002], ["Si", 0.9996, 0.0033, 0.9983], ["Si", 0.1673, 0.3402, 0.9973], ["Si", 0.3424, 0.6714, 0.9975], ["Si", 0.336, 0.1701, 0.0001], ["Si", 0.5071, 0.5004, 0.9999], ["Si", 0.6683, 0.8336, 0.0003], ["Si", 0.4964, 0.9977, 0.0009], ["Si", 0.6652, 0.3325, 0.0005], ["Si", 0.8386, 0.6773, 0.0003], ["Si", 0.8306, 0.1677, 0.9991], ["C", 0.1694, 0.6686, 0.0116], ["C", 0.3338, 0.0029, 0.0144], ["C", 0.1667, 0.1709, 0.0118], ["C", 0.3368, 0.5017, 0.0121], ["C", 0.5032, 0.8354, 0.0141], ["C", 0.5003, 0.3337, 0.0147], ["C", 0.6687, 0.6692, 0.0144], ["C", 0.8347, 0.0026, 0.0131], ["C", 0.6657, 0.1662, 0.0139], ["C", 0.8309, 0.5041, 0.0135], ["C", 0.0044, 0.8401, 0.0141], ["C", 0.9991, 0.3366, 0.0121], ["Si", 0.1673, 0.6667, 0.0526], ["Si", 0.3333, 0.0005, 0.0541], ["Si", 0.1664, 0.1676, 0.0528], ["Si", 0.3337, 0.5002, 0.0528], ["Si", 0.5004, 0.8333, 0.0538], ["Si", 0.5, 0.3335, 0.0541], ["Si", 0.6668, 0.6668, 0.054], ["Si", 0.8337, 0.0005, 0.0534], ["Si", 0.6667, 0.1664, 0.0538], ["Si", 0.8329, 0.5008, 0.0535], ["Si", 0.0008, 0.8347, 0.0538], ["Si", 0.0, 0.3341, 0.0528], ["C", 0.1667, 0.5, 0.0672], ["C", 0.3333, 0.8333, 0.0672], ["C", 0.1667, 1.0, 0.0672], ["C", 0.3333, 0.3333, 0.0672], ["C", 0.5, 0.6667, 0.0672], ["C", 0.5, 0.1667, 0.0672], ["C", 0.6667, 0.5, 0.0672], ["C", 0.8333, 0.8333, 0.0672], ["C", 0.6667, 1.0, 0.0672], ["C", 0.8333, 0.3333, 0.0672], ["C", 0.0, 0.6667, 0.0672], ["C", 0.0, 0.1667, 0.0672], ["Si", 0.1667, 0.5, 0.1077], ["Si", 0.3333, 0.8333, 0.1077], ["Si", 0.1667, 1.0, 0.1077], ["Si", 0.3333, 0.3333, 0.1077], ["Si", 0.5, 0.6667, 0.1077], ["Si", 0.5, 0.1667, 0.1077], ["Si", 0.6667, 0.5, 0.1077], ["Si", 0.8333, 0.8333, 0.1077], ["Si", 0.6667, 1.0, 0.1077], ["Si", 0.8333, 0.3333, 0.1077], ["Si", 0.0, 0.6667, 0.1077], ["Si", 0.0, 0.1667, 0.1077], ["C", 0.1667, 0.6667, 0.1212], ["C", 0.3333, 0.0, 0.1212], ["C", 0.1667, 0.1667, 0.1212], ["C", 0.3333, 0.5, 0.1212], ["C", 0.5, 0.8333, 0.1212], ["C", 0.5, 0.3333, 0.1212], ["C", 0.6667, 0.6667, 0.1212], ["C", 0.8333, 0.0, 0.1212], ["C", 0.6667, 0.1667, 0.1212], ["C", 0.8333, 0.5, 0.1212], ["C", 0.0, 0.8333, 0.1212], ["C", 0.0, 0.3333, 0.1212], ["Si", 0.1667, 0.6667, 0.1616], ["Si", 0.3333, 0.0, 0.1616], ["Si", 0.1667, 0.1667, 0.1616], ["Si", 0.3333, 0.5, 0.1616], ["Si", 0.5, 0.8333, 0.1616], ["Si", 0.5, 0.3333, 0.1616], ["Si", 0.6667, 0.6667, 0.1616], ["Si", 0.8333, 0.0, 0.1616], ["Si", 0.6667, 0.1667, 0.1616], ["Si", 0.8333, 0.5, 0.1616], ["Si", 0.0, 0.8333, 0.1616], ["Si", 0.0, 0.3333, 0.1616], ["C", 1.0, 0.5, 0.1749], ["C", 0.1667, 0.8333, 0.1749], ["C", 0.0, 0.0, 0.1749], ["C", 0.1667, 0.3333, 0.1749], ["C", 0.3333, 0.6667, 0.1749], ["C", 0.3333, 0.1667, 0.1749], ["C", 0.5, 0.5, 0.1749], ["C", 0.6667, 0.8333, 0.1749], ["C", 0.5, 1.0, 0.1749], ["C", 0.6667, 0.3333, 0.1749], ["C", 0.8333, 0.6667, 0.1749], ["C", 0.8333, 0.1667, 0.1749], ["Si", 1.0, 0.5, 0.2155], ["Si", 0.1667, 0.8333, 0.2155], ["Si", 0.0, 0.0, 0.2155], ["Si", 0.1667, 0.3333, 0.2155], ["Si", 0.3333, 0.6667, 0.2155], ["Si", 0.3333, 0.1667, 0.2155], ["Si", 0.5, 0.5, 0.2155], ["Si", 0.6667, 0.8333, 0.2155], ["Si", 0.5, 1.0, 0.2155], ["Si", 0.6667, 0.3333, 0.2155], ["Si", 0.8333, 0.6667, 0.2155], ["Si", 0.8333, 0.1667, 0.2155], ["C", 0.1667, 0.6667, 0.229], ["C", 0.3333, 0.0, 0.229], ["C", 0.1667, 0.1667, 0.229], ["C", 0.3333, 0.5, 0.229], ["C", 0.5, 0.8333, 0.229], ["C", 0.5, 0.3333, 0.229], ["C", 0.6667, 0.6667, 0.229], ["C", 0.8333, 0.0, 0.229], ["C", 0.6667, 0.1667, 0.229], ["C", 0.8333, 0.5, 0.229], ["C", 0.0, 0.8333, 0.229], ["C", 0.0, 0.3333, 0.229], ["H", 0.1667, 0.6667, 0.2518], ["H", 0.3333, 0.0, 0.2518], ["H", 0.1667, 0.1667, 0.2518], ["H", 0.3333, 0.5, 0.2518], ["H", 0.5, 0.8333, 0.2518], ["H", 0.5, 0.3333, 0.2518], ["H", 0.6667, 0.6667, 0.2518], ["H", 0.8333, 0.0, 0.2518], ["H", 0.6667, 0.1667, 0.2518], ["H", 0.8333, 0.5, 0.2518], ["H", 0.0, 0.8333, 0.2518], ["H", 0.0, 0.3333, 0.2518], ["O", 0.4078, 0.5395, 0.7085], ["Ge", 0.2074, 0.9361, 0.8592], ["O", 0.2778, 0.4283, 0.9048], ["O", 0.2109, 0.6897, 0.869], ["O", 0.9896, 0.1777, 0.8097], ["O", 0.8911, 0.5043, 0.759], ["O", 0.3962, 0.0222, 0.7273], ["O", 0.0198, 0.5087, 0.6205], ["O", 0.0921, 0.5976, 0.7154], ["O", 0.5039, 0.3766, 0.9122], ["O", 0.3314, 0.6805, 0.8135], ["O", 0.5051, 0.1367, 0.926], ["O", 0.0555, 0.1088, 0.865], ["Al", 0.9035, 0.5147, 0.9302], ["O", 0.0834, 0.5032, 0.9177], ["Ge", 0.7481, 0.5164, 0.7411], ["O", 0.7452, 0.872, 0.864], ["O", 0.5033, 0.0303, 0.6235], ["Al", 0.4625, 0.5165, 0.8994], ["O", 0.3357, 0.2453, 0.7212], ["O", 0.1697, 0.3558, 0.9628], ["Ge", 0.1841, 0.6874, 0.9063], ["O", 0.17, 0.8625, 0.9656], ["O", 0.6618, 0.3288, 0.6227], ["Ge", 0.1609, 0.9912, 0.6374], ["Ge", 0.2812, 0.6862, 0.7784], ["Al", 0.1664, 0.6671, 0.6421], ["O", 0.8558, 0.4436, 0.6749], ["O", 0.8103, 0.669, 0.6221], ["O", 0.5544, 0.6752, 0.922], ["O", 0.6219, 0.348, 0.7292], ["Al", 0.0369, 0.8725, 0.9376], ["Al", 0.7771, 0.7296, 0.7893], ["O", 0.9841, 0.6074, 0.8209], ["Al", 0.6843, 0.4574, 0.8944], ["O", 0.8662, 0.2982, 0.7259], ["O", 0.1544, 0.3915, 0.724], ["Ge", 0.9682, 0.6119, 0.6923], ["O", 0.2849, 0.2702, 0.8261], ["Al", 0.4632, 0.9058, 0.7279], ["O", 0.3523, 0.1767, 0.9656], ["Ge", 0.1126, 0.2413, 0.8375], ["O", 0.8157, 0.1561, 0.9643], ["Al", 0.8635, 0.0381, 0.9373], ["O", 0.7386, 0.6731, 0.8256], ["O", 0.1849, 0.0264, 0.6735], ["Ge", 0.8319, 0.2806, 0.6893], ["Al", 0.6879, 0.1698, 0.9348], ["O", 0.2258, 0.9628, 0.8225], ["Ge", 0.5769, 0.1829, 0.6473], ["O", 0.9344, 0.09, 0.7454], ["Ge", 0.0273, 0.4493, 0.739], ["O", 0.3743, 0.6861, 0.964], ["O", 0.9877, 0.0016, 0.9631], ["Ge", 0.6568, 0.6728, 0.6366], ["O", 0.0793, 0.7279, 0.6662], ["O", 0.4798, 0.234, 0.6699], ["O", 0.4423, 0.6346, 0.8609], ["O", 0.6384, 0.0161, 0.7416], ["Al", 0.5053, 0.2966, 0.9442], ["O", 0.9675, 0.5056, 0.9648], ["O", 0.6795, 0.5881, 0.7656], ["O", 0.0102, 0.9906, 0.6218], ["Ge", 0.025, 0.351, 0.6397], ["Al", 0.3179, 0.3963, 0.735], ["O", 0.1846, 0.782, 0.7764], ["Al", 0.0006, 0.6307, 0.7853], ["O", 0.432, 0.1986, 0.7772], ["O", 0.6691, 0.8199, 0.9653], ["O", 0.86, 0.2131, 0.621], ["O", 0.6751, 0.9925, 0.926], ["O", 0.1639, 0.5185, 0.6618], ["Al", 0.2255, 0.4475, 0.6883], ["O", 0.8182, 0.5026, 0.8696], ["O", 0.9102, 0.912, 0.9145], ["Ge", 0.3163, 0.2077, 0.6833], ["O", 0.765, 0.5708, 0.9249], ["Al", 0.63, 0.6923, 0.8532], ["O", 0.3108, 0.1439, 0.6207], ["O", 0.1158, 0.5155, 0.7731], ["O", 0.3225, 0.3905, 0.7714], ["O", 0.987, 0.823, 0.8609], ["Ge", 0.3096, 0.2437, 0.7901], ["Al", 0.8779, 0.6352, 0.8446], ["Ge", 0.1278, 0.3631, 0.9259], ["O", 0.0386, 0.7088, 0.9188], ["O", 0.1537, 0.3308, 0.6198], ["O", 0.206, 0.993, 0.9208], ["O", 0.6509, 0.3092, 0.9663], ["Al", 0.522, 0.8117, 0.9395], ["O", 0.6662, 0.8283, 0.6211], ["Al", 0.1446, 0.9143, 0.7899], ["O", 0.6073, 0.5534, 0.8756], ["Ge", 0.3438, 0.9823, 0.9388], ["O", 0.7874, 0.8994, 0.7818], ["O", 0.6982, 0.7945, 0.7248], ["Ge", 0.2741, 0.5945, 0.847], ["Ge", 0.5549, 0.7174, 0.7004], ["O", 0.9733, 0.2619, 0.6733], ["O", 0.2591, 0.3221, 0.6717], ["O", 0.6735, 0.1465, 0.6732], ["Ge", 0.7542, 0.9519, 0.7453], ["O", 0.1693, 0.8407, 0.6202], ["O", 0.7727, 0.3391, 0.9168], ["Ge", 0.9183, 0.9333, 0.8759], ["O", 0.4742, 0.9744, 0.9664], ["O", 0.1414, 0.4115, 0.8482], ["Al", 0.6807, 0.651, 0.945], ["O", 0.3533, 0.8262, 0.9207], ["O", 0.3184, 0.6975, 0.6211], ["Al", 0.9693, 0.0688, 0.7809], ["O", 0.8505, 0.7172, 0.9664], ["O", 0.5415, 0.4946, 0.9659], ["O", 0.8478, 0.6399, 0.7129], ["O", 0.6428, 0.6776, 0.6727], ["O", 0.9603, 0.7824, 0.7838], ["O", 0.4739, 0.8206, 0.6956], ["O", 0.5073, 0.5192, 0.6213], ["Al", 0.4613, 0.1946, 0.74], ["O", 0.9797, 0.1988, 0.9185], ["O", 0.4057, 0.7515, 0.7519], ["O", 0.1413, 0.0746, 0.7798]]}, "structure_after_r2scan": {"lattice_angstrom": [[9.228, 5.328, 0.0], [-9.228, 5.328, 0.0], [0.0, 0.0, 46.743]], "sites_fractional": [["Si", 0.0014, 0.5003, 0.5852], ["Si", 0.1657, 0.8326, 0.5848], ["Si", 0.9998, 0.9995, 0.5865], ["Si", 0.1655, 0.3329, 0.5849], ["Si", 0.3316, 0.6719, 0.5877], ["Si", 0.3292, 0.1636, 0.5859], ["Si", 0.4982, 0.5012, 0.5862], ["Si", 0.6653, 0.8338, 0.5866], ["Si", 0.5006, 0.0038, 0.5876], ["Si", 0.6643, 0.3301, 0.5881], ["Si", 0.8289, 0.6665, 0.587], ["Si", 0.8378, 0.1744, 0.5868], ["C", 0.1648, 0.6673, 0.5721], ["C", 0.3332, 0.9993, 0.5724], ["C", 0.165, 0.1657, 0.5722], ["C", 0.3324, 0.5028, 0.5734], ["C", 0.4998, 0.8363, 0.5738], ["C", 0.4979, 0.3322, 0.574], ["C", 0.665, 0.6671, 0.5721], ["C", 0.8334, 0.0024, 0.5743], ["C", 0.6671, 0.1673, 0.5733], ["C", 0.8312, 0.4991, 0.5745], ["C", 0.9972, 0.8316, 0.5728], ["C", 0.0008, 0.3356, 0.5713], ["Si", 0.1666, 0.6668, 0.5322], ["Si", 0.3339, 0.9999, 0.5324], ["Si", 0.1664, 0.1664, 0.5323], ["Si", 0.3335, 0.5012, 0.5329], ["Si", 0.5001, 0.8341, 0.5331], ["Si", 0.4998, 0.333, 0.5331], ["Si", 0.6666, 0.667, 0.5324], ["Si", 0.8336, 0.0008, 0.5331], ["Si", 0.6669, 0.1668, 0.5329], ["Si", 0.8327, 0.4997, 0.5331], ["Si", 0.9992, 0.8328, 0.5325], ["Si", 0.0001, 0.3338, 0.5319], ["C", 0.1667, 0.5, 0.5191], ["C", 0.3333, 0.8333, 0.5191], ["C", 0.1667, 1.0, 0.5191], ["C", 0.3333, 0.3333, 0.5191], ["C", 0.5, 0.6667, 0.5191], ["C", 0.5, 0.1667, 0.5191], ["C", 0.6667, 0.5, 0.5191], ["C", 0.8333, 0.8333, 0.5191], ["C", 0.6667, 1.0, 0.5191], ["C", 0.8333, 0.3333, 0.5191], ["C", 0.0, 0.6667, 0.5191], ["C", 0.0, 0.1667, 0.5191], ["Si", 0.1667, 0.5, 0.4785], ["Si", 0.3333, 0.8333, 0.4785], ["Si", 0.1667, 1.0, 0.4785], ["Si", 0.3333, 0.3333, 0.4785], ["Si", 0.5, 0.6667, 0.4785], ["Si", 0.5, 0.1667, 0.4785], ["Si", 0.6667, 0.5, 0.4785], ["Si", 0.8333, 0.8333, 0.4785], ["Si", 0.6667, 1.0, 0.4785], ["Si", 0.8333, 0.3333, 0.4785], ["Si", 0.0, 0.6667, 0.4785], ["Si", 0.0, 0.1667, 0.4785], ["C", 0.1667, 0.6667, 0.465], ["C", 0.3333, 0.0, 0.465], ["C", 0.1667, 0.1667, 0.465], ["C", 0.3333, 0.5, 0.465], ["C", 0.5, 0.8333, 0.465], ["C", 0.5, 0.3333, 0.465], ["C", 0.6667, 0.6667, 0.465], ["C", 0.8333, 0.0, 0.465], ["C", 0.6667, 0.1667, 0.465], ["C", 0.8333, 0.5, 0.465], ["C", 0.0, 0.8333, 0.465], ["C", 0.0, 0.3333, 0.465], ["Si", 0.1667, 0.6667, 0.4247], ["Si", 0.3333, 0.0, 0.4247], ["Si", 0.1667, 0.1667, 0.4247], ["Si", 0.3333, 0.5, 0.4247], ["Si", 0.5, 0.8333, 0.4247], ["Si", 0.5, 0.3333, 0.4247], ["Si", 0.6667, 0.6667, 0.4247], ["Si", 0.8333, 0.0, 0.4247], ["Si", 0.6667, 0.1667, 0.4247], ["Si", 0.8333, 0.5, 0.4247], ["Si", 0.0, 0.8333, 0.4247], ["Si", 0.0, 0.3333, 0.4247], ["C", 1.0, 0.5, 0.4113], ["C", 0.1667, 0.8333, 0.4113], ["C", 0.0, 0.0, 0.4113], ["C", 0.1667, 0.3333, 0.4113], ["C", 0.3333, 0.6667, 0.4113], ["C", 0.3333, 0.1667, 0.4113], ["C", 0.5, 0.5, 0.4113], ["C", 0.6667, 0.8333, 0.4113], ["C", 0.5, 1.0, 0.4113], ["C", 0.6667, 0.3333, 0.4113], ["C", 0.8333, 0.6667, 0.4113], ["C", 0.8333, 0.1667, 0.4113], ["Si", 1.0, 0.5, 0.3708], ["Si", 0.1667, 0.8333, 0.3708], ["Si", 0.0, 0.0, 0.3708], ["Si", 0.1667, 0.3333, 0.3708], ["Si", 0.3333, 0.6667, 0.3708], ["Si", 0.3333, 0.1667, 0.3708], ["Si", 0.5, 0.5, 0.3708], ["Si", 0.6667, 0.8333, 0.3708], ["Si", 0.5, 1.0, 0.3708], ["Si", 0.6667, 0.3333, 0.3708], ["Si", 0.8333, 0.6667, 0.3708], ["Si", 0.8333, 0.1667, 0.3708], ["C", 0.1667, 0.6667, 0.3573], ["C", 0.3333, 0.0, 0.3573], ["C", 0.1667, 0.1667, 0.3573], ["C", 0.3333, 0.5, 0.3573], ["C", 0.5, 0.8333, 0.3573], ["C", 0.5, 0.3333, 0.3573], ["C", 0.6667, 0.6667, 0.3573], ["C", 0.8333, 0.0, 0.3573], ["C", 0.6667, 0.1667, 0.3573], ["C", 0.8333, 0.5, 0.3573], ["C", 0.0, 0.8333, 0.3573], ["C", 0.0, 0.3333, 0.3573], ["H", 0.1667, 0.6667, 0.3344], ["H", 0.3333, 0.0, 0.3344], ["H", 0.1667, 0.1667, 0.3344], ["H", 0.3333, 0.5, 0.3344], ["H", 0.5, 0.8333, 0.3344], ["H", 0.5, 0.3333, 0.3344], ["H", 0.6667, 0.6667, 0.3344], ["H", 0.8333, 0.0, 0.3344], ["H", 0.6667, 0.1667, 0.3344], ["H", 0.8333, 0.5, 0.3344], ["H", 0.0, 0.8333, 0.3344], ["H", 0.0, 0.3333, 0.3344], ["Si", 0.9956, 0.4993, 0.9987], ["Si", 0.1696, 0.8349, 0.0006], ["Si", 0.0001, 0.0004, 0.9986], ["Si", 0.1673, 0.3358, 0.9977], ["Si", 0.3435, 0.668, 0.9977], ["Si", 0.3344, 0.1668, 0.0002], ["Si", 0.5082, 0.4979, 0.9996], ["Si", 0.6697, 0.8316, 0.0001], ["Si", 0.4964, 0.9947, 0.0009], ["Si", 0.6641, 0.328, 0.0002], ["Si", 0.8399, 0.6741, 1.0], ["Si", 0.8301, 0.1639, 0.999], ["C", 0.169, 0.6644, 0.0117], ["C", 0.3333, 0.9995, 0.0143], ["C", 0.1657, 0.1671, 0.0122], ["C", 0.3364, 0.4975, 0.0121], ["C", 0.5032, 0.832, 0.014], ["C", 0.4992, 0.3302, 0.0145], ["C", 0.6692, 0.6662, 0.014], ["C", 0.8345, 0.9995, 0.0131], ["C", 0.6651, 0.1625, 0.0138], ["C", 0.8294, 0.5, 0.0132], ["C", 0.0041, 0.8362, 0.014], ["C", 0.9982, 0.332, 0.0123], ["Si", 0.1678, 0.6663, 0.0528], ["Si", 0.3336, 0.0005, 0.054], ["Si", 0.1666, 0.1672, 0.053], ["Si", 0.3342, 0.4999, 0.0528], ["Si", 0.5011, 0.8333, 0.0538], ["Si", 0.5002, 0.3333, 0.054], ["Si", 0.6674, 0.6668, 0.0538], ["Si", 0.8339, 0.0004, 0.0534], ["Si", 0.6668, 0.1661, 0.0538], ["Si", 0.8328, 0.5004, 0.0535], ["Si", 0.0011, 0.8345, 0.0538], ["Si", 0.0001, 0.3333, 0.053], ["C", 0.1667, 0.5, 0.0672], ["C", 0.3333, 0.8333, 0.0672], ["C", 0.1667, 1.0, 0.0672], ["C", 0.3333, 0.3333, 0.0672], ["C", 0.5, 0.6667, 0.0672], ["C", 0.5, 0.1667, 0.0672], ["C", 0.6667, 0.5, 0.0672], ["C", 0.8333, 0.8333, 0.0672], ["C", 0.6667, 1.0, 0.0672], ["C", 0.8333, 0.3333, 0.0672], ["C", 0.0, 0.6667, 0.0672], ["C", 0.0, 0.1667, 0.0672], ["Si", 0.1667, 0.5, 0.1077], ["Si", 0.3333, 0.8333, 0.1077], ["Si", 0.1667, 1.0, 0.1077], ["Si", 0.3333, 0.3333, 0.1077], ["Si", 0.5, 0.6667, 0.1077], ["Si", 0.5, 0.1667, 0.1077], ["Si", 0.6667, 0.5, 0.1077], ["Si", 0.8333, 0.8333, 0.1077], ["Si", 0.6667, 1.0, 0.1077], ["Si", 0.8333, 0.3333, 0.1077], ["Si", 0.0, 0.6667, 0.1077], ["Si", 0.0, 0.1667, 0.1077], ["C", 0.1667, 0.6667, 0.1212], ["C", 0.3333, 0.0, 0.1212], ["C", 0.1667, 0.1667, 0.1212], ["C", 0.3333, 0.5, 0.1212], ["C", 0.5, 0.8333, 0.1212], ["C", 0.5, 0.3333, 0.1212], ["C", 0.6667, 0.6667, 0.1212], ["C", 0.8333, 0.0, 0.1212], ["C", 0.6667, 0.1667, 0.1212], ["C", 0.8333, 0.5, 0.1212], ["C", 0.0, 0.8333, 0.1212], ["C", 0.0, 0.3333, 0.1212], ["Si", 0.1667, 0.6667, 0.1616], ["Si", 0.3333, 0.0, 0.1616], ["Si", 0.1667, 0.1667, 0.1616], ["Si", 0.3333, 0.5, 0.1616], ["Si", 0.5, 0.8333, 0.1616], ["Si", 0.5, 0.3333, 0.1616], ["Si", 0.6667, 0.6667, 0.1616], ["Si", 0.8333, 0.0, 0.1616], ["Si", 0.6667, 0.1667, 0.1616], ["Si", 0.8333, 0.5, 0.1616], ["Si", 0.0, 0.8333, 0.1616], ["Si", 0.0, 0.3333, 0.1616], ["C", 1.0, 0.5, 0.1749], ["C", 0.1667, 0.8333, 0.1749], ["C", 0.0, 0.0, 0.1749], ["C", 0.1667, 0.3333, 0.1749], ["C", 0.3333, 0.6667, 0.1749], ["C", 0.3333, 0.1667, 0.1749], ["C", 0.5, 0.5, 0.1749], ["C", 0.6667, 0.8333, 0.1749], ["C", 0.5, 1.0, 0.1749], ["C", 0.6667, 0.3333, 0.1749], ["C", 0.8333, 0.6667, 0.1749], ["C", 0.8333, 0.1667, 0.1749], ["Si", 1.0, 0.5, 0.2155], ["Si", 0.1667, 0.8333, 0.2155], ["Si", 0.0, 0.0, 0.2155], ["Si", 0.1667, 0.3333, 0.2155], ["Si", 0.3333, 0.6667, 0.2155], ["Si", 0.3333, 0.1667, 0.2155], ["Si", 0.5, 0.5, 0.2155], ["Si", 0.6667, 0.8333, 0.2155], ["Si", 0.5, 1.0, 0.2155], ["Si", 0.6667, 0.3333, 0.2155], ["Si", 0.8333, 0.6667, 0.2155], ["Si", 0.8333, 0.1667, 0.2155], ["C", 0.1667, 0.6667, 0.229], ["C", 0.3333, 0.0, 0.229], ["C", 0.1667, 0.1667, 0.229], ["C", 0.3333, 0.5, 0.229], ["C", 0.5, 0.8333, 0.229], ["C", 0.5, 0.3333, 0.229], ["C", 0.6667, 0.6667, 0.229], ["C", 0.8333, 0.0, 0.229], ["C", 0.6667, 0.1667, 0.229], ["C", 0.8333, 0.5, 0.229], ["C", 0.0, 0.8333, 0.229], ["C", 0.0, 0.3333, 0.229], ["H", 0.1667, 0.6667, 0.2518], ["H", 0.3333, 0.0, 0.2518], ["H", 0.1667, 0.1667, 0.2518], ["H", 0.3333, 0.5, 0.2518], ["H", 0.5, 0.8333, 0.2518], ["H", 0.5, 0.3333, 0.2518], ["H", 0.6667, 0.6667, 0.2518], ["H", 0.8333, 0.0, 0.2518], ["H", 0.6667, 0.1667, 0.2518], ["H", 0.8333, 0.5, 0.2518], ["H", 0.0, 0.8333, 0.2518], ["H", 0.0, 0.3333, 0.2518], ["O", 0.4024, 0.5038, 0.7096], ["Ge", 0.1849, 0.8965, 0.861], ["O", 0.2785, 0.4177, 0.9059], ["O", 0.2113, 0.6543, 0.8704], ["O", 0.9822, 0.1327, 0.8119], ["O", 0.8803, 0.4559, 0.7595], ["O", 0.3814, 0.9757, 0.73], ["O", 0.0221, 0.5012, 0.6207], ["O", 0.0831, 0.5556, 0.7166], ["O", 0.4978, 0.3591, 0.912], ["O", 0.3237, 0.6258, 0.8152], ["O", 0.4952, 0.12, 0.9257], ["O", 0.0573, 0.0622, 0.8661], ["Al", 0.9026, 0.4943, 0.931], ["O", 0.0744, 0.4765, 0.9186], ["Ge", 0.7377, 0.4682, 0.7413], ["O", 0.7407, 0.8456, 0.8622], ["O", 0.501, 0.0185, 0.6227], ["Al", 0.4639, 0.5034, 0.8988], ["O", 0.3299, 0.2091, 0.7218], ["O", 0.1666, 0.3434, 0.9632], ["Ge", 0.1814, 0.6611, 0.9075], ["O", 0.1699, 0.8509, 0.9656], ["O", 0.6582, 0.318, 0.623], ["Ge", 0.1597, 0.9865, 0.6365], ["Ge", 0.2723, 0.6364, 0.7804], ["Al", 0.1677, 0.6508, 0.6433], ["O", 0.8594, 0.4117, 0.6739], ["O", 0.8105, 0.6657, 0.6221], ["O", 0.5563, 0.6624, 0.9218], ["O", 0.6125, 0.2996, 0.7297], ["Al", 0.0282, 0.852, 0.9392], ["Al", 0.7687, 0.6841, 0.7887], ["O", 0.9687, 0.5604, 0.822], ["Al", 0.6789, 0.4276, 0.8963], ["O", 0.8569, 0.255, 0.7249], ["O", 0.1459, 0.3518, 0.7243], ["Ge", 0.9653, 0.5774, 0.693], ["O", 0.2788, 0.23, 0.8269], ["Al", 0.4519, 0.8628, 0.7308], ["O", 0.3438, 0.1691, 0.9656], ["Ge", 0.1072, 0.198, 0.8392], ["O", 0.81, 0.1445, 0.9642], ["Al", 0.855, 0.0187, 0.9386], ["O", 0.7285, 0.6324, 0.8253], ["O", 0.1831, 0.0046, 0.6729], ["Ge", 0.8311, 0.2464, 0.6882], ["Al", 0.676, 0.1486, 0.9358], ["O", 0.2037, 0.9141, 0.8245], ["Ge", 0.5795, 0.1676, 0.6466], ["O", 0.9244, 0.0549, 0.7478], ["Ge", 0.0161, 0.4042, 0.7396], ["O", 0.3775, 0.6791, 0.9641], ["O", 0.9865, 0.9921, 0.9634], ["Ge", 0.6557, 0.6657, 0.6366], ["O", 0.0779, 0.7019, 0.6683], ["O", 0.4813, 0.2073, 0.6711], ["O", 0.4381, 0.5889, 0.8624], ["O", 0.6244, 0.9722, 0.7461], ["Al", 0.4955, 0.2786, 0.9442], ["O", 0.9651, 0.4931, 0.9655], ["O", 0.669, 0.5404, 0.7657], ["O", 0.0101, 0.9898, 0.6216], ["Ge", 0.0241, 0.3407, 0.6393], ["Al", 0.3108, 0.3599, 0.7353], ["O", 0.178, 0.7344, 0.7795], ["Al", 0.9918, 0.5794, 0.7862], ["O", 0.4235, 0.1598, 0.7781], ["O", 0.6751, 0.8198, 0.9649], ["O", 0.8581, 0.2068, 0.6211], ["O", 0.6696, 0.9781, 0.9255], ["O", 0.1669, 0.4997, 0.6618], ["Al", 0.2076, 0.4073, 0.688], ["O", 0.7935, 0.4531, 0.8683], ["O", 0.8946, 0.8798, 0.9158], ["Ge", 0.3174, 0.1826, 0.6836], ["O", 0.7647, 0.5482, 0.9255], ["Al", 0.6284, 0.6637, 0.8527], ["O", 0.3109, 0.1393, 0.6206], ["O", 0.1025, 0.4698, 0.7744], ["O", 0.3064, 0.3457, 0.7718], ["O", 0.9678, 0.7756, 0.863], ["Ge", 0.2981, 0.2011, 0.7906], ["Al", 0.8619, 0.5932, 0.8445], ["Ge", 0.1247, 0.3398, 0.9263], ["O", 0.0369, 0.6858, 0.919], ["O", 0.1527, 0.3214, 0.6194], ["O", 0.1954, 0.9714, 0.9205], ["O", 0.6431, 0.2967, 0.9661], ["Al", 0.523, 0.7977, 0.9393], ["O", 0.6635, 0.8208, 0.6215], ["Al", 0.1334, 0.8665, 0.7907], ["O", 0.6274, 0.5476, 0.8782], ["Ge", 0.3358, 0.9621, 0.9385], ["O", 0.7819, 0.8555, 0.7829], ["O", 0.6933, 0.759, 0.7262], ["Ge", 0.2664, 0.5493, 0.8495], ["Ge", 0.5481, 0.6817, 0.7019], ["O", 0.9836, 0.2441, 0.6727], ["O", 0.2613, 0.2967, 0.6715], ["O", 0.6743, 0.1189, 0.6711], ["Ge", 0.7454, 0.9137, 0.7473], ["O", 0.1629, 0.8326, 0.6207], ["O", 0.766, 0.3187, 0.9173], ["Ge", 0.9055, 0.8945, 0.8773], ["O", 0.4745, 0.9695, 0.9663], ["O", 0.1335, 0.3663, 0.8511], ["Al", 0.6848, 0.6383, 0.9439], ["O", 0.3495, 0.8085, 0.9207], ["O", 0.3176, 0.6906, 0.6213], ["Al", 0.9607, 0.0263, 0.7826], ["O", 0.855, 0.7107, 0.9655], ["O", 0.5449, 0.4911, 0.9658], ["O", 0.8367, 0.5936, 0.7135], ["O", 0.6412, 0.6596, 0.6728], ["O", 0.9509, 0.7319, 0.7838], ["O", 0.469, 0.7872, 0.698], ["O", 0.5072, 0.5135, 0.6211], ["Al", 0.4496, 0.1507, 0.7409], ["O", 0.98, 0.1734, 0.9187], ["O", 0.3953, 0.7036, 0.7538], ["O", 0.1309, 0.0284, 0.7811]]}, "definitions": "The barrier for holes is the channel's valence edge less the insulator's, and that for electrons is the insulator's conduction edge less the channel's. By our own rule, the glass's valence edge passes over one filled level for every 20 anions, which in oxides usually puts it 0.2 to 0.7 eV under the highest, and with nitrogen can put it further. Its conduction edge passes over up to as many empty levels that are spread over fewer than ten atoms.", "notes_on_the_results": {"why_null": "Most of this design's stacks have no gap, so charge can cross their interfaces and pin the line-up. The mean barriers are left null, as are those of each stack with no gap."}, "run_times": ["r²SCAN and HSE06 on the channel's crystal (8 atoms): 8 s on 16 vCPUs (Intel Xeon).", "melt, quench and vibrations of the glass with PET-MAD, 6 runs (121 atoms): 3,716 to 3,879 s each on 4 vCPUs (AMD EPYC).", "r²SCAN relaxation of the glass in the DFT code, 6 runs (121 atoms): 170 to 587 s each on 16 vCPUs (AMD EPYC, Intel Xeon).", "levels of the glass in the DFT code, once with HSE06 and twice with dielectric-dependent PBE0, 6 runs (121 atoms): 421 to 585 s each on 16 vCPUs (AMD EPYC, Intel Xeon).", "melt and quench of the insulator on the channel with PET-MAD, 10 runs (290 atoms): 1,272 to 2,353 s each on 16 vCPUs (AMD EPYC).", "r²SCAN relaxation of the stack in the DFT code, 10 runs (386 atoms): 254 to 558 s each on 16 vCPUs (AMD EPYC, Intel Xeon)."]}